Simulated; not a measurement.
{"formula": "TlNpBr6", "space_group": "C2/m", "property": "effective masses", "method": {"name": "r²SCAN+rVV10 without spin–orbit coupling or phonons, as the bare bands' conductivity masses, averaged over each edge's carriers at 300 K", "program": "The DFT code and BoltzTraP2 26.3.1"}, "notes": ["A carrier's mass is the harmonic mean over directions.", "The distance to the next band is the least at one k-point, among the states within 0.1 eV of the edge.", "The moments are held in their order, which a real crystal may have lost at 300 K. Another order, even of nearly the same energy, can halve or double a heavy mass.", "Values are capped at 50 mₑ. A heavier mass is only rough, and the interpolation's noise can make it far too light.", "In reality an actinide's 5f bands are much changed by spin–orbit coupling and by correlation, which are left out, so the figures for any edge that is made of them are only a rough guide.", "The remaining notes are on the crystal's structure and ground state.", "A partly filled 5f shell has several states in r²SCAN, and a calculation can end in one that is up to 0.1 eV per atom above the lowest, with another gap and another ranking of the magnetic orders.", "The ground state's moments on neptunium are the spins alone, without the orbital moments that spin–orbit coupling brings. The real moments on neptunium, and their order, may be quite different, or they may vanish.", "r²SCAN puts the filled 5f levels of neptunium too high and the empty ones too low, so the real gap may be much wider than r²SCAN's, as it was by 1.5 to 2 eV in our tests of three dioxides.", "The ground state's two gaps alone don't show whether spin–orbit coupling has inverted the bands.", "With spin–orbit coupling a gap in r²SCAN+rVV10 is usually too narrow, unless the bands are inverted, so it needn't be nearer the real one than the gap without.", "r²SCAN+rVV10 can choose the wrong magnetic order, or give one to a crystal that really has none."], "caution": "Some of these results are doubtful; see the notes after them.", "structure": {"cell": {"a": 7.915, "b": 10.909, "c": 6.769, "beta": 104.33}, "sites": [["Tl", "2a", 0, 0, 0], ["Np", "2d", 0, 0.5, 0.5], ["Br", "4i", 0.2189, 0, 0.651], ["Br", "8j", 0.1465, 0.3285, 0.7726]], "relaxed_in": "r²SCAN+rVV10", "starting_structure": "a calculated one from the Alexandria database"}, "values": {"electron_mass_mₑ": 10, "electron_masses_by_direction_mₑ": {"along b": 6.8, "along a": 7.3, "normal to the ab plane": "over 50"}, "electron_mass_within_layers_mₑ": 14, "electron_density_of_states_mass_mₑ": 7.2, "effective_density_of_conduction_states_at_300_K_per_cm3": 4.9e+20, "distance_to_the_next_conduction_band_of_its_spin_eV": 0.0, "hole_mass_mₑ": 5.3, "hole_masses_by_direction_mₑ": {"along b": 2.1, "along a": 11, "normal to the ab plane": "over 50"}, "hole_mass_within_layers_mₑ": 22, "hole_density_of_states_mass_mₑ": 6.6, "effective_density_of_valence_states_at_300_K_per_cm3": 4.2e+20, "distance_to_the_next_valence_band_of_its_spin_eV": 0.19}, "ground_state": {"method": "r²SCAN+rVV10", "program": "dft", "energy_above_hull_meV_per_atom": 61, "magnetic_order": "antiferromagnetic"}, "notes_on_the_results": {"notes": ["Electrons: 6.81 mₑ along b, 7.34 along a and 280 normal to the ab plane, with a harmonic mean of 10.5. Within the layers the mass runs from 7.34 mₑ along a to 280 normal to the ab plane, with a harmonic mean of 14.3, or 12.8 with the heavier counted as 50. Their density-of-states mass, with all bands and valleys, is 7.24 mₑ. At the edge's own wavevector, the next band of its spin lies 0.06 eV higher. Among the states within 0.1 eV of the edge, that vertical distance falls to zero.", "Holes: 2.08 mₑ along b, 11.3 along a and 4800 normal to the ab plane, with a harmonic mean of 5.26. Within the layers the mass runs from 11.3 mₑ along a to 4800 normal to the ab plane, with a harmonic mean of 22.5, or 18.4 with the heavier counted as 50. Their density-of-states mass, with all bands and valleys, is 6.57 mₑ. At the edge's own wavevector, the next band of its spin lies 0.29 eV lower. Among the states within 0.1 eV of the edge, that vertical distance falls to about 0.19 eV.", "HSE06 puts a band edge in another valley, so the masses may differ from these.", "The gap of these bands, 0.87 eV, is well under HSE06's, 1.75, so their edges may be other states than the real ones, or have other shapes.", "The magnetic cell is twice as large as the crystal's primitive cell. That folds the bands, so the next band can be the same one, brought from another wavevector.", "The remaining notes are on the crystal's structure and ground state.", "The crystal's relaxation moved far from the starting structure."], "on_the_method": {"known_error": "We have no test on magnets or on bands as narrow as its electrons' and holes', whose masses depend strongly on the functional, and whose real carriers often hop as small polarons."}}, "run_times": {"this_property": ["r²SCAN+rVV10 single point with band energies, 5 runs (16 atoms, 72 k-points, spin-polarised): from 41 s (bands at 14 k-points) to 2.9 min (bands at 320 k-points) on 16 vCPUs (Intel Xeon), summing to 9.1 min.", "BoltzTraP2, band interpolation and Boltzmann transport (16 atoms, 18 bands, 225 irreducible k-points): 9 s on 4 vCPUs (AMD EPYC).", "Together these used 2.4 vCPU-hours."]}}